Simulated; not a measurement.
{"formula": "Cu2AgZn2", "space_group": "P4/mbm", "property": "relaxed structure and formation energy", "method": {"name": "r²SCAN", "program": "dft", "known_error": "On alloys and other crystals with few anions or none in our tests, it missed measured formation enthalpies by 0.05 eV per atom and volumes by 1.5% on average. Its competing phases and elements may have used any of our builds. Put on one zero, their energies agreed within 0.13 meV per atom in nine of ten, but about one magnetic run in fifty ended in another state."}, "notes": ["A learned potential took the relaxation's first steps, and DFT finished it. No distortion of lower symmetry was looked for, except any that an order of spins or orbitals brings, so the crystal may be unstable against one.", "The hull is built from a list of measured and predicted phases of these elements, in the same method. Most of those were relaxed by a learned potential and then loosely by DFT, which in a few left the potential's cell as it was.", "In our tests the cohesive energies of 22 transition metals missed by 0.4 eV per atom on average, and a compound carries its elements' errors in proportion.", "The states at the Fermi level are averaged over about 0.1 eV.", "The formation energy is relative to fcc Cu, fcc Ag and hcp Zn.", "Our list of phases has no other structure of this formula, so none was compared."], "values": {"formation_energy_eV_per_atom": -0.03, "energy_above_hull_meV_per_atom": 58, "cohesive_energy_eV_per_atom": 2.75, "band_gap_eV": 0.0, "states_at_fermi_level_per_eV_per_atom": 0.24, "unenhanced_sommerfeld_coefficient_mJ_per_K2_per_mol_of_atoms": 0.57, "density_g_per_cm3": 8.87, "volume_Å3_per_atom": 13.69, "magnetic_order": "none", "dimensions_of_bonding": 3, "is_polar": false, "nearest_neighbours_Å": {"Cu–Zn": 2.46, "Ag–Ag": 2.74}, "neighbours": {"Cu": "6 Zn (2 at 2.46 and 4 at 2.52 Å), 3 Cu (1 at 2.51 and 2 at 2.74 Å) and 2 Ag at 2.79 Å", "Ag": "2 Ag at 2.74 Å, 4 Cu at 2.79 Å and 8 Zn at 2.96 Å", "Zn": "6 Cu (2 at 2.46 and 4 at 2.52 Å), 2 Zn at 2.74 Å and 4 Ag at 2.96 Å"}, "lowest_mixture_of_other_formulas": [{"formula": "Cu5Zn8", "space_group": "I-43m", "share_of_atoms": 0.547, "formation_energy_eV_per_atom": -0.126, "structure_is_from": "the Materials Project"}, {"formula": "Cu3Zn", "space_group": "Pm-3m", "share_of_atoms": 0.253, "formation_energy_eV_per_atom": -0.076, "structure_is_by_analogy": true}, {"formula": "Ag", "share_of_atoms": 0.2}], "energy_above_that_mixture_meV_per_atom": 58}, "structure": {"cell": {"a": 7.067, "c": 2.742}, "sites": [["Cu", "4g", 0.1255, 0.6255, 0], ["Ag", "2a", 0, 0, 0], ["Zn", "4h", 0.3294, 0.8294, 0.5]], "relaxed_in": "r²SCAN", "before_relaxation": {"source": "a calculated one from the Alexandria database", "space_group": "P4/mbm", "cell": {"a": 7.132, "c": 2.82}, "sites": [["Cu", "4g", 0.1251, 0.6251, 0], ["Ag", "2a", 0, 0, 0], ["Zn", "4h", 0.3289, 0.8289, 0.5]]}}, "notes_on_the_results": {"notes": ["No lower state came from starting with parallel spins."]}, "run_times": {"relaxation_and_ground_state": ["The learned potential PET-MAD, first guess at the structure, which DFT may not use (10 atoms): 13 s on 4 vCPUs (AMD EPYC).", "r²SCAN single point, 5 runs (10 atoms): from 8 s (224 k-points, light settings) to 15 s (600 k-points) on 4 vCPUs (AMD EPYC), summing to 60 s.", "r²SCAN relaxation (10 atoms, 288 k-points, 6 steps): 20 s on 4 vCPUs (AMD EPYC).", "r²SCAN relaxation (10 atoms, 600 k-points, 4 steps): 11 s on 16 vCPUs (AMD EPYC).", "r²SCAN single point with band energies (10 atoms, 350 k-points, bands at 178 k-points): 12 s on 16 vCPUs (AMD EPYC).", "Together these used 12 vCPU-minutes."]}}